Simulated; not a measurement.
{"formula": "Zr2SeS2", "space_group": "C2/m", "property": "relaxed structure and formation energy", "method": {"name": "r²SCAN", "program": "dft", "known_error": "On compounds other than oxides and halides in our tests, it missed measured formation enthalpies by 0.06 eV per atom and volumes by 1.6% on average. Its competing phases and elements may have used any of our builds. Put on one zero, their energies agreed within 0.13 meV per atom in nine of ten, but about one magnetic run in fifty ended in another state."}, "notes": ["A learned potential took the relaxation's first steps, and DFT finished it. No distortion of lower symmetry was looked for, except any that an order of spins or orbitals brings, so the crystal may be unstable against one.", "The hull is built from a list of measured and predicted phases of these elements, in the same method. Most of those were relaxed by a learned potential and then loosely by DFT, which in a few left the potential's cell as it was.", "In our tests the cohesive energies of 22 transition metals missed by 0.4 eV per atom on average, and a compound carries its elements' errors in proportion.", "The states at the Fermi level are averaged over about 0.1 eV.", "A label such as Zr1 counts that element's sites, in the structure's order."], "values": {"formation_energy_eV_per_atom": -1.767, "energy_above_hull_meV_per_atom": 11, "cohesive_energy_eV_per_atom": 5.73, "band_gap_eV": 0.0, "states_at_fermi_level_per_eV_per_atom": 0.47, "unenhanced_sommerfeld_coefficient_mJ_per_K2_per_mol_of_atoms": 1.11, "density_g_per_cm3": 5.03, "volume_Å3_per_atom": 21.51, "magnetic_order": "none", "dimensions_of_bonding": 3, "is_polar": false, "nearest_neighbours_Å": {"Zr–S": 2.52, "Zr–Se": 2.66}, "neighbours": {"Zr1": "4 S at 2.63 Å and 2 Se at 2.66 Å [ZrS₄Se₂ octahedron]", "Zr2": "4 S at 2.56 Å and 2 Se at 2.69 Å [ZrS₄Se₂ octahedron]", "Zr3": "4 S (2 at 2.52 and 2 at 2.64 Å) and 2 Se at 2.76 Å [ZrS₄Se₂ octahedron, angles 87 to 97°]", "Se": "4 Zr (1 at 2.66, 1 at 2.69 and 2 at 2.76 Å)", "S": "4 Zr at 2.52 to 2.64 Å"}, "shortest_distances_of_other_pairs_Å": {"Zr–Zr": 3.51}, "lowest_mixture_of_other_formulas": [{"formula": "Zr2S3", "space_group": "C2/m", "share_of_atoms": 0.5, "formation_energy_eV_per_atom": -1.866, "structure_is_by_analogy": true}, {"formula": "ZrSe2", "space_group": "P-3m1", "share_of_atoms": 0.3, "formation_energy_eV_per_atom": -1.577, "structure_is_from": "the Materials Project"}, {"formula": "ZrS", "space_group": "P-6m2", "share_of_atoms": 0.2, "formation_energy_eV_per_atom": -1.859, "structure_is_by_analogy": true}], "energy_above_that_mixture_meV_per_atom": 11}, "structure": {"cell": {"a": 6.44, "b": 10.974, "c": 6.521, "beta": 111.01}, "sites": [["Zr", "2a", 0, 0, 0], ["Zr", "2d", 0, 0.5, 0.5], ["Zr", "4g", 0, 0.32, 0], ["Se", "4i", 0.2351, 0, 0.7379], ["S", "8j", 0.2406, 0.3328, 0.7466]], "relaxed_in": "r²SCAN", "before_relaxation": {"source": "a calculated one, made by putting other elements into a structure from the Materials Project or the Crystallography Open Database and relaxing it with the learned potential PET-OMat", "space_group": "C2/m", "cell": {"a": 6.429, "b": 10.94, "c": 6.568, "beta": 110.83}, "sites": [["Zr", "2a", 0, 0, 0], ["Zr", "2d", 0, 0.5, 0.5], ["Zr", "4g", 0, 0.32, 0], ["Se", "4i", 0.2323, 0, 0.735], ["S", "8j", 0.2402, 0.3322, 0.7458]]}}, "notes_on_the_results": {"notes": ["Through their 2 Se and 4 S, Zr1 and Zr3 each share edges with 8 Zr, and corners with 2 Zr (Zr–Se/S–Zr 176°). Through its 2 Se and 4 S, Zr2 shares edges with 6 Zr, and corners with 6 Zr (Zr–S/Se–Zr 176°).", "The formation energy is relative to ω-Zr (lower in r²SCAN than its usual form), trigonal Se and orthorhombic S₈.", "Another structure of this formula, one from Alexandria in space group C2/c, lies 27 meV per atom above the crystal.", "No lower state came from starting with parallel or opposed spins."]}, "run_times": {"relaxation_and_ground_state": ["The learned potential PET-MAD, first guess at the structure, which DFT may not use (10 atoms): 12 s on 4 vCPUs (AMD EPYC).", "r²SCAN single point, 13 runs: from 9 s (10 atoms, 192 k-points, light settings) to 43 s (20 atoms, 96 k-points, spin-polarised, light settings) on 4 vCPUs, summing to 5.6 min.", "r²SCAN relaxation (10 atoms, 192 k-points, 6 steps): 16 s on 16 vCPUs (Intel Xeon).", "r²SCAN single point with band energies (10 atoms, 6×6×6 k-mesh, bands at 302 k-points): 3 s on one H100 GPU.", "Together these used 27 vCPU-minutes and 3 s of an H100."]}}